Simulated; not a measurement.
{"formula": "Ba2CaTe3", "space_group": "P-3m1", "property": "large polarons", "method": {"name": "r²SCAN+rVV10, by Fröhlich's model and Feynman's solution of it, from the band masses, the Born charges and the vibrations at Γ, with the response to a field in r²SCAN", "program": "dft", "known_error": "In our tests on six simple semiconductors and halides, the electrons' coupling lay within 20% of the value that follows from measurements in five (listed by Devreese, arXiv:cond-mat/0004497) and was half of it in CuCl (whose measured phonon we took from memory), and holes, edges of d or f bands and compounds of Pb, Bi or Po weren't tested."}, "notes": ["Spin–orbit coupling is left out. Where an edge is made of the levels of Te, other than s levels, it can change that carrier's mass severalfold, and the other values change with the mass.", "Masses are in electron masses, at the polar phonons' energy from each band edge, and α is the Fröhlich coupling. The model leaves out short-range forces, which can trap a carrier whatever its α.", "The remaining notes are on the crystal's structure and ground state.", "The gap in r²SCAN+rVV10 is typically 20 to 30% too narrow, by our tests.", "With spin–orbit coupling a gap in r²SCAN+rVV10 is usually too narrow, so it needn't be nearer the real one than the gap without."], "values": {"electron_frohlich_coupling": 1.5, "electron_polaron_binding_meV": 31, "electron_polaron_mass_m_e": 0.51, "hole_frohlich_coupling": 1.58, "hole_polaron_binding_meV": 33, "hole_polaron_mass_m_e": 0.61, "mean_longitudinal_polar_phonon_meV": 20}, "structure": {"cell": {"a": 4.797, "c": 11.804}, "sites": [["Ba", "2d", "1/3", "2/3", 0.3227], ["Ca", "1a", 0, 0, 0], ["Te", "1b", 0, 0, 0.5], ["Te", "2d", "1/3", "2/3", 0.8551]], "relaxed_in": "r²SCAN+rVV10", "starting_structure": "a calculated one from the Open Quantum Materials Database"}, "ground_state": {"method": "r²SCAN+rVV10", "program": "dft", "energy_above_hull_meV_per_atom": 24, "magnetic_order": "none"}, "notes_on_the_results": {"notes": ["ε∞ is 5.64 and ε₀ is 11.4, and 1/ε∞ − 1/ε₀, as a mean over directions, is 0.0894. The longitudinal polar modes that screen most lie between 15 and 24 meV.", "Electrons, at M: the conductivity mass is 0.37, and α uses ⟨√m⟩² = 0.41. Summed over the polar modes, α is 1.50, and with a mean phonon of 20 meV the length √(ħ/2mω) is 21.4 Å. The polaron is bound by 30.8 meV, and its mass is 0.51. With the band's anisotropy, the coupling is taken to add to the polaron's mass as α = 1.70 would in a round band. By direction and band, the masses run from about 0.27 to 1.3 or more, so one mass stands for them only roughly.", "Holes, at Γ: the conductivity mass is 0.44, and α uses ⟨√m⟩² = 0.46. Summed over the polar modes, α is 1.58, and with a mean phonon of 20 meV the length √(ħ/2mω) is 20.2 Å. The polaron is bound by 32.7 meV, and its mass is 0.61."]}, "run_times": {"this_property": ["r²SCAN+rVV10 finite-difference Γ-point phonons with their ground state (6 atoms, 72 k-points): 22 s on 16 vCPUs (AMD EPYC).", "r²SCAN DFPT permittivity and Born charges with their ground state (6 atoms, 72 k-points, further k-points of its own for the field's response): 33 s on 4 vCPUs (Intel Xeon).", "r²SCAN+rVV10 single point with band energies, 2 runs (6 atoms, 50 k-points): 18 s (bands at 98 k-points) and 19 s (bands at 56 k-points) on 4 vCPUs (AMD EPYC).", "Together these used 11 vCPU-minutes."]}}